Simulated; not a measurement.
{"formula": "Pu3HfO7", "space_group": "Cmcm", "property": "Bader charges", "method": {"name": "r²SCAN+U (U = 1 eV on Pu), with Bader's analysis of the density", "program": "our DFT code", "known_error": "In our tests on over 100 crystals, our DFT code's and VASP's mean charges of an element differed by 0.01 e in the median, and by about 0.3 e at most, in perchlorates, where our DFT code's match a calculation with all the electrons."}, "notes": ["Sites are numbered by element in the order of the structure's list, and are given only where an element's atoms differ by 0.05 e or more.", "A Bader charge is not an oxidation state: in a salt it's usually smaller, and in an alloy it also counts how the atoms share the space.", "Our own script averages the atoms' charges, and gives any maximum of the density on a bond between two like atoms of a non-metal or metalloid to those atoms.", "The values leave out spin–orbit coupling.", "The remaining notes are on the crystal's structure and ground state.", "The ground state's band edges weren't searched for again with spin–orbit coupling, so its gap with that may be too wide. The ground state's two gaps alone don't show whether spin–orbit coupling has inverted the bands.", "r²SCAN+U can choose the wrong magnetic order, or give one to a crystal that really has none."], "caution": "The crystal's structure or ground state is in some doubt; see the notes after the results.", "values": {"mean_charges_e": {"Pu": 2.26, "Hf": 2.71, "O": -1.35}, "charges_of_unlike_sites_e": {"Pu1": 2.15, "Pu2": 2.31, "O1": -1.3, "O2": -1.38, "O3": -1.35, "O4": -1.36}, "mean_basin_volumes_Å3": {"Pu": 17.2, "Hf": 10.2, "O": 13.6}}, "structure": {"cell": {"a": 7.59, "b": 10.796, "c": 7.668}, "sites": [["Pu", "4a", 0, 0, 0], ["Pu", "8g", 0.2336, 0.2651, 0.25], ["Hf", "4b", 0, 0.5, 0], ["O", "4c", 0, 0.1373, 0.25], ["O", "4c", 0, 0.4266, 0.25], ["O", "4c", 0, 0.869, 0.25], ["O", "16h", 0.2074, 0.3738, 0.5306]], "relaxed_in": "r²SCAN+U (U = 1 eV on Pu)", "starting_structure": "a guess, made by putting other elements into another crystal's structure, and relaxing or resizing it with learned potentials"}, "ground_state": {"method": "r²SCAN+U", "program": "our DFT code", "energy_above_hull_meV_per_atom": 11, "magnetic_order": "antiferromagnetic"}, "notes_on_the_results": {"notes": ["The remaining notes are on the crystal's structure and ground state.", "The ground state's moments on plutonium are the spins alone, without the orbital moments that spin–orbit coupling brings. The real moments on plutonium, and their order, may be quite different, or they may vanish."]}, "run_times": {"this_property": ["Our DFT code, r²SCAN+U single point with Bader charges (44 atoms, 64 k-points, spin-polarised): 3.7 min on 16 vCPUs (Intel Xeon)."]}}